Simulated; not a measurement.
{"formula": "Si", "space_group": "Cmcm", "property": "surface energy and band edges", "of": {"face": "(0 1 0)", "terminations": ["Si, with Si at 0.16 Å beneath it as cut", "Si, with Si at 0.46 Å and Si at 1.07 Å beneath it as cut"]}, "method": {"name": "r²SCAN on a slab, with HSE06 for the band edges that are marked so", "program": "dft", "known_error": "In our tests on ten faces, ionisation energies were on average 0.4 eV off in HSE06 and 0.8 in r²SCAN, and up to 1.1 and 1.7 too low (MgO), and seven faces' affinities 0.3 and 0.4 eV off on average, and up to 0.9 and 1.2; the surface energy is untested."}, "notes": ["The band edges given are the crystal's own.", "Broken Si–Si bonds may be left dangling, and a face that rebonds can have a far lower energy and other band edges.", "The surface stress is rough: in our test on one face of a metal, it went from 0.8 to 1.9 N/m with the mesh and the thickness.", "The cut breaks 8.2 Si–Si (2.34 to 2.38 Å) bonds per nm², for the two new faces together.", "The slab's two sides differ, so its energy and stress are their means, and any pair of numbers is in the order of the terminations.", "The slab is bare and stoichiometric. A learned potential (PET-OMat) chose its cut and starting positions, from which r²SCAN relaxed it, with its middle held. A reconstruction may have been missed."], "caution": "Some of these results are doubtful; see the notes after them.", "structure": {"cell": {"a": 3.83, "b": 10.719, "c": 12.685}, "sites": [["Si", "8f", 0, 0.0287, 0.0906], ["Si", "8f", 0, 0.2427, 0.0549], ["Si", "8f", 0, 0.4287, 0.1573]], "relaxed_in": "r²SCAN", "starting_structure": "a calculated one from the Materials Project", "slab": {"atoms": 36, "thickness_A": 16.1, "surface_cell": {"a": 3.83, "b": 12.69, "gamma": 90.0}}}, "values": {"mean_surface_energy_J_per_m2": 1.49, "ionisation_energy_eV": [4.74, 4.95], "electron_affinity_eV": [4.04, 4.25], "ionisation_energy_hse06_eV": [4.92, 5.1], "electron_affinity_hse06_eV": [3.89, 4.07], "work_function_eV": [4.81, 5.02], "mean_tensile_surface_stress_averaged_over_directions_N_per_m": 0.1, "outer_atoms_move_out_from_slab_middle_A": [{"Si": -0.44}, {"Si": -0.47}]}, "measured": ["Measured on Si (Fd-3m): electron affinity 4.05 eV (bulk).", "Measured on Si (cubic, Fd-3m): electron affinity 4.01 eV.", "Measured on Si (cubic, Fd-3m): electron affinity 4.05 eV.", "Measured on Si (diamond, Fd-3m): electron affinity 4.05 eV (300 K).", "Measured on Si (Fd-3m): ionisation energy 5.1 eV (sum of gap and electron affinity).", "Measured on Si (Fd-3m): ionisation energy 5.33 eV.", "Measured on Si (Fd-3m): ionisation energy 5.15 eV (photoelectric threshold).", "Measured on Si (Fd-3m): ionisation energy 5.1 eV (photoemission threshold).", "Measured on Si (Fd-3m): surface energy 1.24 J/m² (single crystal, solid-vapour).", "Measured on Si (Fd-3m): surface energy 1.23 J/m² ({111} implied).", "Measured on Si (Fd-3m): work function 4.8 eV.", "Measured on Si (Fd-3m): work function 4.6 eV (intrinsic).", "Measured on Si (diamond, Fd-3m): work function 4.8 eV (300 K).", "Measured on Si (Fd-3m): work function 4.95 eV (photoelectric).", "Measured on Si (diamond, Fd-3m): work function 5 eV."], "ground_state": {"method": "r²SCAN", "program": "dft", "energy_above_hull_meV_per_atom": 110, "magnetic_order": "none"}, "notes_on_the_results": {"notes": ["The slab has no gap, because its faces have states of their own or charge passes between them. Moments or a larger reconstruction could open a gap and lower the energy.", "HSE06 was run on a mesh that is coarse for a slab with no gap, so its band edges are less sure.", "Another cut of this face gives 1.47 J/m², as the mean of its two sides.", "The remaining notes are on the crystal's structure and ground state.", "Another structure of this formula, a measured one (COD 4104917) in space group Fd-3m, lies 110 meV per atom below the crystal.", "At its size, the gap in r²SCAN is typically 20 to 40% too narrow, by our tests, and can be under half the real one."]}, "run_times": {"this_property": ["The learned potential PET-OMat, first guess at the structure, which DFT may not use (12 atoms): 7 s on 4 vCPUs (AMD EPYC).", "The learned potential PET-OMat, screening and relaxations of candidate slabs, 3 runs (at most 128 atoms): from 75 s (1 face) to 8.8 min (14 faces) on 16 vCPUs (AMD EPYC), summing to 12 min.", "r²SCAN relaxation in a fixed cell, 12 runs (cell with vacuum): from 7 s (12 atoms, 36 k-points, 4 steps) to 2.1 min (72 atoms, 15 k-points, 11 steps) on 16 vCPUs (AMD EPYC), summing to 6.3 min.", "r²SCAN single point, 19 runs: from 8 s (24 atoms, 84 k-points) to 91 s (72 atoms, 40 k-points, cell with vacuum) on 16 vCPUs (AMD EPYC), summing to 9.9 min.", "r²SCAN single point, 3 runs: from 11 s (12 atoms, 36 k-points, cell with vacuum) to 19 s (24 atoms, 12 k-points, cell with vacuum) on 4 vCPUs (AMD EPYC), summing to 45 s.", "HSE06 single point with band energies (12 atoms, 96 k-points, bands at 2 k-points): 21 s on 16 vCPUs (AMD EPYC).", "r²SCAN single point with band energies (12 atoms, 96 k-points, bands at 1 k-point): 7 s on 4 vCPUs (AMD EPYC).", "r²SCAN single point with band energies (72 atoms, 40 k-points, bands at 14 k-points, cell with vacuum): 93 s on 16 vCPUs (AMD EPYC).", "HSE06 single point, 4 runs (cell with vacuum): from 2.1 min (12 atoms, 36 k-points) to 16 min (36 atoms, 12 k-points) on 16 vCPUs (AMD EPYC), summing to 29 min.", "Together these used 16 vCPU-hours.", "These runs were for 4 cuts of its faces together."]}}